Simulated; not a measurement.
{"material": "amorphous Si₇₂Mg₁₄Ti₈Sc₆ oxynitride with 23% N", "family": "silicate, aluminate and oxynitride glasses", "design": {"Al": 0, "Mg": 14, "Sr": 0, "La": 0, "Y": 0, "Sc": 6, "Ta": 0, "Ti": 8, "nitrogen": 23}, "nominal_atomic_percent": {"Si": 27.26, "Mg": 5.3, "Ti": 3.03, "Sc": 2.27, "O": 47.85, "N": 14.29}, "method": "A learned potential (a NEP fitted to r²SCAN) cooled 16 melts of about 399 atoms from 4025 K at 7 K/ps in LAMMPS. Anions were kept from pairing in the melts, and any percentage of N in the name is of the anions. The densities and neighbours are the potential's, at 300 K, over the 16 that stayed amorphous. The mean coordination counts the anions around a cation, which lie within 2.7 Å of Mg, 2.75 Å of Sc, 2.1 Å of Si and 2.55 Å of Ti, or 0.1 Å more for nitrogen. The neighbours are counted in the same way. The rest are means over small cells, which the potential quenched faster. r²SCAN in the DFT code relaxed the atoms without spin, in a cell whose volume the potential had set, and HSE06 was run on the result. A gap lies between a cell's highest filled and lowest empty levels at Γ, so tail and defect states count. The formation energy is from the elements' crystals and O₂ and N₂ molecules, with no correction. The quench is many orders of magnitude faster than any real melt's, and the glass has no hydrogen or pores, so a deposited film may be denser or lighter. This composition may crystallise, unmix or lose nitrogen when it is really melted.", "check_against_measurements": {"summary": "This method's density was compared with 56 measurements on bulk silicate, aluminate and oxynitride glasses, of which 23 were new after the potential's last refit. It was 4% low on average and 11% low at worst, in the only glass with Ta, and a change between two glasses was off by 3.7% (root mean square). Only one glass had Ti, and every one with nitrogen also had Mg, Sr, Sc, Y or La. The number density is the same quantity over the known mean mass, so it has the same errors. No deposited film was compared, and nor was any gap, formation energy or coordination number.", "properties": {"density": {"bar": "met", "least_change_taken_as_resolved": "8%"}, "number density": {"bar": "met", "least_change_taken_as_resolved": "8%"}}}, "density_g_per_cm3": {"mean": 2.683, "standard_error": 0.01}, "atoms_per_nm3": {"mean": 76.695, "standard_error": 0.28}, "mean_coordination": {"mean": 4.249, "standard_error": 0.007}, "formation_energy_ev_per_atom": {"mean": -2.48, "standard_error": 0.005}, "r2scan_gap_ev": {"mean": 2.007, "standard_error": 0.276}, "hse06_gap_ev": {"mean": 3.139, "standard_error": 0.29}, "each_glass_density_g_per_cm3": [2.678, 2.707, 2.618, 2.647, 2.716, 2.665, 2.706, 2.628, 2.67, 2.712, 2.732, 2.639, 2.736, 2.727, 2.705, 2.649], "neighbours": {"Mg": {"O": {"number": 3.935, "distance_angstrom": 2.106}, "N": {"number": 0.767, "distance_angstrom": 2.169}}, "Sc": {"O": {"number": 4.331, "distance_angstrom": 2.164}, "N": {"number": 1.2, "distance_angstrom": 2.251}}, "Si": {"O": {"number": 2.78, "distance_angstrom": 1.641}, "N": {"number": 1.224, "distance_angstrom": 1.722}}, "Ti": {"O": {"number": 3.135, "distance_angstrom": 1.924}, "N": {"number": 1.57, "distance_angstrom": 2.01}}}, "small_cells": {"asked": 6, "relaxed": 6, "with_hse06": 6, "whose_relaxation_ended_early": 0, "with_crystalline_order": 0}, "run_times": ["a learned potential's quench at 7 K/ps in LAMMPS, 4 melts to a run, 4 runs (399 to 401 atoms): 4,587 to 5,388 s each on 4 vCPUs (AMD EPYC).", "a learned potential's quench of 6 small cells in LAMMPS (82 atoms): 259 s on 4 vCPUs (AMD EPYC).", "r²SCAN relaxation, 6 runs (79 to 84 atoms): 19 to 94 s each on 16 vCPUs (AMD EPYC, Intel Xeon).", "r²SCAN single point, 6 runs (79 to 84 atoms): 5 to 20 s each on 16 vCPUs (AMD EPYC, Intel Xeon).", "HSE06 single point, 6 runs (79 to 84 atoms): 12 to 35 s each on 16 vCPUs (AMD EPYC, Intel Xeon)."]}